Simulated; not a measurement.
{"formula": "Tl4UTe5", "space_group": "I4/m", "property": "band gap", "method": {"name": "HSE06, without phonons or spin–orbit coupling", "program": "dft", "known_error": "In our tests HSE06 left no gap in two magnets that are measured to have one of about 1 eV or more."}, "notes": ["The calculation keeps the crystal's symmetry, so it could miss a gap that needs orbitals or charges to order, or atoms to pair.", "The remaining notes are on the crystal's structure and ground state.", "A partly filled 5f shell has several states in r²SCAN, and a calculation can end in one that is up to 0.1 eV per atom above the lowest, with another gap and another ranking of the magnetic orders. In our tests, r²SCAN's volumes for metals with moments on uranium ran from 4% too small to 7% too large.", "DFT can miss strong correlation in the 5f bands of uranium, so the real states at the Fermi level may be quite different.", "r²SCAN+rVV10 can give a metal moments that are too large, or that the real one lacks, and can choose the wrong order."], "caution": "Some of these results are doubtful; see the notes after them.", "values": {"band_gap_eV": 0.0}, "structure": {"cell": {"a": 10.518, "c": 6.223}, "sites": [["Tl", "8h", 0.1947, 0.4022, 0], ["U", "2a", 0, 0, 0], ["Te", "2b", 0, 0, 0.5], ["Te", "8h", 0.0951, 0.7253, 0]], "relaxed_in": "r²SCAN+rVV10", "starting_structure": "a calculated one from the Alexandria database"}, "ground_state": {"method": "r²SCAN+rVV10", "program": "dft", "energy_above_hull_meV_per_atom": 65, "band_gap_eV": 0.0, "band_gap_with_spin_orbit_eV": 0.0, "magnetic_order": "ferromagnetic", "kind_of_order_is_decided_in_this_method": false}, "notes_on_the_results": {"notes": ["Neither spin has a gap at the Fermi level in HSE06.", "HSE06's state is the lower of two that were found with the d or f orbitals filled differently, by 4 meV per atom.", "The remaining notes are on the crystal's structure and ground state.", "The ground state's moments on uranium are the spins alone, without the orbital moments that spin–orbit coupling brings. The real moments on uranium, and their order, may be quite different, and in many such metals they vanish.", "The magnetic order is undecided, since the lowest states are too close to rank with confidence."]}, "run_times": {"this_property": ["HSE06 single point with band energies (10 atoms, 45 k-points, bands at 9 k-points, spin-polarised): 14 min on 16 vCPUs (Intel Xeon).", "HSE06 single point with band energies (10 atoms, 45 k-points, bands at 9 k-points, spin-polarised): 8.2 min on 32 vCPUs (Intel Xeon).", "PBEsol+U single point, 4 runs (10 atoms, 3×3×3 k-mesh, spin-polarised): 19 to 74 s each on 4 vCPUs (Intel Xeon), summing to 2.8 min.", "PBEsol+U search for the lowest filling of the orbitals (10 atoms, 3×3×3 k-mesh, spin-polarised, light settings): 11 min on 4 vCPUs (Intel Xeon).", "HSE06 single point with band energies, with its SCF unconverged, 4 runs (10 atoms, 45 k-points, bands at 9 k-points, spin-polarised): 45 s to 4.0 min each on 32 vCPUs, summing to 10 min.", "Together these used 15 vCPU-hours."]}}